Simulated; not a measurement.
{"property": "adsorption energy", "adsorbate": "HCHO", "adsorbate_name": "formaldehyde", "adsorbate_formula": "CH2O", "surface": "bare CoSi₂(111), ending in a Si–Co–Si trilayer", "series": ["Adsorption of HCHO on bare silicides and aluminides, changing the compound"], "definition": "The energy of the slab with one adsorbate, less those of the relaxed clean slab and the free adsorbate, so that a negative one means binding. It has no zero-point, thermal or spin–orbit term.", "method": "Plane-wave PAW DFT, with a dipole correction and Gaussian smearing of 0.2 eV, extrapolated to none. r²SCAN+rVV10 relaxed the slabs at a cutoff of 570 eV with a shifted 3×3 mesh. rev-vdW-DF2, vdW-DF2 and RPBE each relaxed the lowest structure and its references again, with no search of its own (so a looser form may be lower in it) and with the slab scaled to its own lattice, at 510 eV (570 for vdW-DF2). The free adsorbate is in a box, at Γ with 0.01 eV of smearing. The DFT code's cutoffs are the middle of a smooth edge, and its single points have its search for lower electronic states. The slab's runs have no spin.", "slab": "The slab was cut from the bulk crystal, with 3 Si–Co–Si trilayers. The lowest is held at the bulk's places. Its cell has 54 Si and 27 Co, and one adsorbate on one side, which is 0.91 per nm².", "search": "The learned potential PET-MAD with D3 and another learned potential proposed poses from 208 starts and 48 further moves. DFT took a few steps in 6 trials, and went on to relax 4. The search was for the whole molecule, and didn't look for its reactions, whose products may lie much lower. Starts were put in contact, so a barrier may lie between the gas and a structure here.", "known_errors": "This sort of face wasn't checked against measurements. On others r²SCAN+rVV10 mostly bound small adsorbates too strongly, with mean errors of 23% for atoms, radicals and CO on bare metals, 31% for other molecules there and 41% on bare conducting compounds. Against the RPA on its own structures, on Cu, Ru, Mo and TiN, r²SCAN+rVV10 bound molecules more strongly by 0.42 eV on average (44%, in 38 cases), and atoms and radicals by 0.45 eV (12%, in 17). rev-vdW-DF2 did so by 21% and 13%. In 70 random cases, two searches that were at least as thorough as this one differed by over 0.05 eV in five (by up to 1.2 eV, or about 50%), and in a sixth only one of them found a minimum with the molecule whole. So a lower structure is missed in a few per cent or more. In 25 cases, 1.3 to 2 times the area moved the energy by 0.02 eV on average (1%), and 0.19 at most. On ten metallic faces two more held layers moved CO's and O's energies by 0.06 eV on average (2%), and by 0.13 at most.", "adsorption_energy_eV": {"r²SCAN+rVV10": -1.6, "rev-vdW-DF2": -1.31, "vdW-DF2": -0.8, "RPBE": -0.64}, "agreement": "The 4 functionals agree on the sign. They span 0.96 eV, or 60% of r²SCAN+rVV10's value.", "log10_of_the_desorption_rate_per_s": {"about": "Only an estimate, which takes the binding energy for the barrier. Its prefactor of 1e15 per second is assumed, and could be off by two or three powers of ten. Each 0.1 eV of error in the energy is about another, and r²SCAN+rVV10 mostly binds too strongly, so the true rate is probably higher, and may lie outside the range. A reaction may come first.", "150 °C": {"r²SCAN+rVV10": -4, "range_over_the_functionals": [-4, 7]}, "300 °C": {"r²SCAN+rVV10": 1, "range_over_the_functionals": [1, 9]}}, "in_r²SCAN+rVV10": {"geometry": {"about": "A bond here is a distance within 0.4 Å of the sum of two covalent radii, or 0.3 Å with H.", "binding": "Its O is bonded to 1 Co and 1 Si of the surface; its C is bonded to 1 Si of the surface.", "bonds_to_the_surface": {"adsorbate O (which had bonds to 1 C) to surface Si": {"ang": [1.74], "bond_index_ICOBI": [0.65]}, "adsorbate O (which had bonds to 1 C) to surface Co": {"ang": [2.02], "bond_index_ICOBI": [0.2]}, "adsorbate C (which had bonds to 2 H and 1 O) to surface Si": {"ang": [1.99], "bond_index_ICOBI": [0.8]}}, "height_of_its_lowest_O_over_the_outermost_Si_ang": 1.14, "its_most_changed_bonds_free_and_adsorbed_ang": {"C–O": [[1.198, 1.457]], "C–H": [[1.109, 1.091], [1.109, 1.092]]}, "angles_free_and_adsorbed_deg": {"at its bonded C": [[116.0, 122.0, 122.0], [106.0, 109.7, 110.5]]}, "largest_move_in_the_slab_but_for_H_ang": {"Si": 0.15}, "shortest_distance_to_its_periodic_images_ang": 9.44}, "parts_of_the_energy_eV": {"straining_the_slab": 0.23, "straining_the_adsorbate": 2.58, "joining_the_two_in_those_shapes": -4.41}, "rVV10's_term_within_the_whole_eV": -0.21, "bader_charges_e": {"net_on_the_adsorbate's_atoms": -1.34, "at_its_closest_bonds_before_and_after": {"adsorbate O (which had bonds to 1 C)": [-1.14, -1.31], "surface Co": [-1.02, -0.79], "adsorbate C (which had bonds to 2 H and 1 O)": [1.1, -0.12], "surface Si": [0.41, 1.05]}}, "dipole_of_the_free_adsorbate_debye": 2.3, "work_function_clean_and_covered_eV": [5.33, 4.92], "d_band_centre_of_the_clean_site_from_the_fermi_level_eV": {"Co": -1.28}, "vibrations": {"about": "Harmonic and unscaled. The slab is fixed but for atoms bonded to the adsorbate (unless 6.5 or more times as heavy as their partner), so some modes are partly the slab's. The zero-point change is with all of it fixed. The adsorbed list has only modes with over 12% of their kinetic energy on the adsorbate. Modes against the surface are rough, and those under 100 cm⁻¹ aren't listed.", "free_per_cm": [2906, 2856, 1813, 1530, 1265, 1194], "adsorbed_per_cm": [3106, 3025, 1430, 1219, 1208, 862, 710, 583, 568, 377, 348, 303, 280, 258, 238, 190, 177, 148], "change_of_zero_point_energy_on_adsorption_eV": 0.1}, "other_relaxed_structures": [{"binding": "Its O is bonded to 1 Si of the surface; its C is bonded to 1 Si of the surface. Within the slab 1 Co–Si bond opened.", "closest_bonds": ["adsorbate O (which had bonds to 1 C) to surface Si, 1.68 Å", "adsorbate C (which had bonds to 2 H and 1 O) to surface Si, 1.92 Å"], "energy_from_the_same_zero_eV": -1.58}, {"binding": "Its O is bonded to 1 Si of the surface; its C is bonded to 1 Co of the surface.", "closest_bonds": ["adsorbate O (which had bonds to 1 C) to surface Si, 1.65 Å", "adsorbate C (which had bonds to 2 H and 1 O) to surface Co, 2.10 Å"], "energy_from_the_same_zero_eV": -1.54}, {"binding": "Its O is bonded to 1 Co and 1 Si of the surface; its C is bonded to 1 Co and 1 Si of the surface.", "closest_bonds": ["adsorbate O (which had bonds to 1 C) to surface Si, 1.75 Å", "adsorbate O (which had bonds to 1 C) to surface Co, 1.99 Å"], "energy_from_the_same_zero_eV": -1.49}], "structure": {"about": "In Å, from the slab's nearest atom, with z along the outward normal.", "cell_ang": [[11.259, 0.0, 0.0], [-5.629, 9.75, 0.0], [0.0, 0.0, 25.0]], "adsorbate": ["C 2.51 0.17 1.48", "O 1.23 0.68 1.03", "H 2.37 -0.81 1.94", "H 2.88 0.89 2.21"], "nearest_atoms_of_the_slab": ["Si 0.00 0.00 0.00", "Si 3.74 0.03 -0.08", "Co 1.86 1.27 -0.80", "Si 1.91 3.46 -0.17", "Si 1.91 -0.97 -1.58", "Si 1.90 -3.20 -0.18", "Si -0.02 2.25 -1.60", "Co 3.78 -2.11 -0.88", "Co 0.04 -2.07 -0.79", "Co -1.81 1.13 -0.73", "Si 3.76 2.24 -1.55"]}}, "as_the_other_functionals_relaxed_it": {"rev-vdW-DF2": {"lattice_longer_by_percent": 0.8, "bond_from_its_O_to_Si_ang": 1.76}, "vdW-DF2": {"lattice_longer_by_percent": 3.1, "bond_from_its_O_to_Si_ang": 1.76}, "RPBE": {"lattice_longer_by_percent": 1.6, "bond_from_its_O_to_Si_ang": 1.78}}, "orbital_levels_from_the_vacuum_eV": {"about": "An empty level within 1.2 eV of the vacuum is left out.", "r²SCAN+rVV10": {"free_adsorbate": {"highest_filled": -6.51, "lowest_empty": -2.29}}}, "runs_below": "They are those on the slab with its adsorbate, and any that ran out of memory. The references' had like inputs, and are left out with their warnings. The first steps were stopped after six on purpose, which the DFT code can call a failure.", "run_times": ["relaxations with a learned potential, and not DFT (85 atoms): 25 s on one shared H100.", "search for poses with the learned potential PET-MAD-S 1.6.0 and D3 (85 atoms): 1,064 s on 16 vCPUs (AMD EPYC).", "r²SCAN+rVV10 first steps from several poses in the DFT code, 2 runs (85 atoms): 741 to 787 s each on 8 vCPUs (AMD EPYC, Intel Xeon).", "r²SCAN+rVV10 relaxation, 2 runs (85 atoms): 95 to 222 s each on 8 vCPUs (AMD EPYC, Intel Xeon).", "r²SCAN+rVV10 forces at displaced structures, for vibrations, in the DFT code (85 atoms): 4,453 s on 8 vCPUs (AMD EPYC).", "r²SCAN+rVV10 single point, 4 runs (85 atoms): 266 to 1,039 s each on 8 vCPUs (AMD EPYC, Intel Xeon).", "rev-vdW-DF2 relaxation (85 atoms): 302 s on 8 vCPUs (Intel Xeon).", "rev-vdW-DF2 single point (85 atoms): 87 s on 8 vCPUs (AMD EPYC).", "vdW-DF2 relaxation (85 atoms): 475 s on 8 vCPUs (Intel Xeon).", "vdW-DF2 single point (85 atoms): 75 s on 8 vCPUs (AMD EPYC).", "RPBE relaxation (85 atoms): 166 s on 8 vCPUs (AMD EPYC).", "RPBE single point (85 atoms): 155 s on 8 vCPUs (Intel Xeon)."]}